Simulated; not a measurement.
{"formula": "ZrIrPdZn", "space_group": "I-4m2", "property": "orbital make-up of the electronic states", "method": {"name": "r²SCAN, with Löwdin's projections of the states", "program": "our DFT code", "known_error": "In our tests on 61 crystals, our DFT code and VASP agreed within 0.05 eV on a centre and 1 point on a share nine times in ten, but another choice of orbitals often changes a share by 10 to 60% of itself, and typically moves a centre by 0.1 eV, or by 0.3 for an early metal's d and 0.7 for a metal's p."}, "notes": ["Our DFT code projects the states on free atoms' orbitals, made orthogonal by Löwdin's method, and our own script averages over energy, so counts and shares are approximate.", "A shell's centre is the mean energy of the middle 80% of its filled states, over all its element's atoms, and its marks are the means around their 10% and 90% points. Its count includes its share of the bonds, so a formally empty shell has one too.", "In our tests against measurement (in arXiv:1505.05245 and arXiv:2007.11150), r²SCAN put the d states of Zn and Cd 1.6 to 3.2 eV too high.", "Energies are from the Fermi level, and states are counted down to −12 eV, or −17 for Zr 4d and Zn 3d. A shell may have gaps between its marks, so its centre is a mean and needn't be a level. Weight in a distant band can pull a mark far out, and the centre too.", "Densities of states are of both spins, and are converged to about 5%, except beside narrow peaks and in dips. Those at the Fermi level are averaged over about 0.1 eV, so beside a steep edge they take in its tail.", "The rest of the states lies in shells that aren't named, such as most elements' outer s, or in no orbital, as between the atoms. Most metals' empty p shells aren't projected on, so their neighbours' counts and shares take in part of that weight.", "These states are calculated without spin–orbit coupling, which would split Ir 5d."], "values": {"filled_shells": {"Zr 4d": {"electrons_per_atom": 3.1, "centre_eV": -3.09, "lower_mark_eV": -5.9, "upper_mark_eV": -0.6}, "Ir 5d": {"electrons_per_atom": 8.2, "centre_eV": -2.81, "lower_mark_eV": -4.9, "upper_mark_eV": -1.5}, "Pd 4d": {"electrons_per_atom": 9.2, "centre_eV": -3.81, "lower_mark_eV": -5.3, "upper_mark_eV": -2.1}, "Zn 3d": {"electrons_per_atom": 10.0, "centre_eV": -7.4, "lower_mark_eV": -7.5, "upper_mark_eV": -6.9}}, "states_at_the_fermi_level_per_eV_per_atom": 0.29, "mean_states_per_eV_per_atom_in_ranges_from_the_fermi_level": {"−1.5 to 0 eV": 0.42, "−0.3 to 0 eV": 0.3, "0 to 0.3 eV": 0.32, "0 to 1.5 eV": 0.51}, "shares_at_the_fermi_level_percent": {"Zr 4d": 42, "Ir 5d": 16, "Pd 4d": 9, "Zn 3d": 1, "the rest": 32}, "states_at_the_fermi_level_per_eV_per_atom_of_its_element": {"Zr 4d": 0.49, "Ir 5d": 0.18, "Pd 4d": 0.1, "Zn 3d": 0.008}}, "structure": {"cell": {"a": 4.175, "c": 7.272}, "sites": [["Zr", "2a", 0, 0, 0], ["Ir", "2c", 0, 0.5, 0.25], ["Pd", "2d", 0, 0.5, 0.75], ["Zn", "2b", 0, 0, 0.5]], "relaxed_in": "r²SCAN", "starting_structure": "a calculated one from the Alexandria database"}, "ground_state": {"method": "r²SCAN", "program": "our DFT code", "energy_above_hull_meV_per_atom": 50, "magnetic_order": "none"}, "notes_on_the_results": {"notes": ["Within 1.5 eV of the Fermi level the density of states, per eV and atom and averaged over about 0.1 eV, is highest (1.29) at +1.10 eV. It stays above half of that from +0.93 to +1.23 eV. Within 1.5 eV of the Fermi level it is lowest (0.10) at the upper end of that range."]}, "run_times": {"this_property": ["Our DFT code, r²SCAN single point with density of states (4 atoms, 10×10×10 k-mesh, 18×18×18 k-mesh for the density of states): 46 s on 4 vCPUs (AMD EPYC)."]}}